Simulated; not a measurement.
{"formula": "FeAgZn4", "space_group": "P4/mmm", "property": "magnetocrystalline anisotropy and orbital moments", "method": {"name": "r²SCAN with spin–orbit coupling, in the projected form, by second variation, summed by tetrahedra", "program": "dft", "known_error": "On 20 ferromagnetic metals in our tests, given their measured structures and orders, it had the measured easy direction for 16 and the anisotropy constant within a factor of two for 10, but another order can reverse its sign. r²SCAN has no unique form for spins that can tilt. On 60 random magnets with small cells, in the DFT code but with smearing, older PAW data and coarser k-meshes, the spin–orbit part in its multicollinear form, which we trust less, differed from the projected form's by a median of 21%, and had the other sign for 6. In the projected form, second variation came within 10% of self-consistent runs for 56 of the 58 of those that had both."}, "notes": ["The anisotropy field is 2K/M, the magnetic hardness is √(K/μ₀M²), and the bound on the energy product is for a coercivity as large as that field.", "The anisotropy is for 0 K, and includes the dipolar energy. We haven't tested the orbital moments against measurements.", "An element's sites are numbered as they come in the structure.", "The remaining notes are on the crystal's structure and ground state.", "r²SCAN puts the magnetic metals Cr, Fe and Co too low in energy beside many of their compounds, so one that has been made can seem unstable, most of all where that element is among its competing phases.", "r²SCAN can give a metal moments that are too large, or that the real one lacks, and can choose the wrong order."], "caution": "The crystal's structure or ground state is in some doubt; see the notes after the results.", "structure": {"cell": {"a": 2.726, "c": 11.372}, "sites": [["Fe", "1a", 0, 0, 0], ["Ag", "1d", 0.5, 0.5, 0.5], ["Zn", "2g", 0, 0, 0.3202], ["Zn", "2h", 0.5, 0.5, 0.1563]], "relaxed_in": "r²SCAN", "starting_structure": "a calculated one from the Alexandria database"}, "values": {"anisotropy_constant_MJ_per_m3": 0.062, "anisotropy_energy_meV_per_magnetic_atom": 0.033, "easy_axis": "c", "direction_is_clear_of_the_k_point_error": true, "anisotropy_field_T": 0.42, "magnetic_hardness_parameter": 0.75, "bound_on_the_energy_product_kJ_per_m3": 27, "spin_magnetisation_T": 0.37, "orbital_moments_μB": {"spins along c": {"Fe": 0.058}, "spins along a": {"Fe": 0.065}}}, "ground_state": {"method": "r²SCAN", "program": "dft", "energy_above_hull_meV_per_atom": 41, "magnetic_order": "ferromagnetic", "kind_of_order_is_decided_in_this_method": false}, "notes_on_the_results": {"notes": ["Spin–orbit coupling is added to the collinear state by second variation. In r²SCAN the spin moments within atomic spheres are Fe 2.89, Zn2 −0.04 μB.", "The easy axis is c. Spins at right angles to it, along a, cost 0.0326 meV per magnetic atom more, so K = 0.062 MJ/m³, to within about 0.015 from the k-points and how they are summed.", "In meV per magnetic atom, the energy along a less that along c is made of +0.139 from spin–orbit coupling in second variation with smearing, −0.001 from removing the smearing and −0.106 from the dipolar fields between the atoms (without a sample's shape). Half the change in each element's spin–orbit energy is Fe +0.122, Ag +0.010, Zn +0.004. That splits what two elements cause together equally between them, and would add up to the first part if second order were exact.", "Orbital moments are means over a site's atoms, projected on orthogonalised (Löwdin) atomic orbitals, in second variation, and positive where parallel to the atom's spin.", "The dipolar part is summed over the spin density of the run without spin–orbit coupling. It leaves out each atom's field on itself, taking an atom to be all the points that lie nearest to it. With touching spheres as the atoms, it would be −0.104 meV per magnetic atom, in place of −0.106.", "In its projected form, r²SCAN sees the spin density only along the direction that is being tested, so a tilt of the spins away from that direction has no exchange field.", "The finest k-mesh has 5,184 points. The directions' energies are summed on it by tetrahedra, which have no smearing but converge more slowly with the k-mesh. The density, the spin and orbital moments and the elements' shares have a Gaussian smearing of 0.1 eV. The PAW data and the cutoff, of 561 eV, are the defaults of the DFT code.", "The remaining notes are on the crystal's structure and ground state.", "The magnetic order is undecided, since the lowest states are too close to rank with confidence."]}, "run_times": {"this_property": ["r²SCAN single point (6 atoms, 648 k-points, spin-polarised): 36 s on 4 vCPUs (Intel Xeon).", "NumPy and SciPy, dipolar sum over the spin density: 5 s on 4 vCPUs (Intel Xeon).", "r²SCAN single point with force-theorem magnetic anisotropy, continued from the converged state (6 atoms, 648 k-points, 5,184-point k-mesh for the non-self-consistent bands, spin-polarised): 3.9 min on 4 vCPUs (Intel Xeon).", "Together these used 18 vCPU-minutes."]}}